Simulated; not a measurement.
{"formula": "Ag2BeSnSe4", "space_group": "I-42m", "property": "point defect", "of": {"defect": "Al on Sn's site"}, "method": {"name": "HSE06 supercell at one k-point, with the atoms held where r²SCAN+rVV10 left them after a search in PBEsol, and corrected for its size", "program": "VASP 6.6.1, with our DFT code for the band gap and the permittivities, and pydefect 0.10.1 for the correction"}, "notes": ["Charges from +1 to −1 were calculated, in a supercell of 48 atoms whose images lie 10.8 Å apart. There, at one mean-value k-point, away from Γ, VASP relaxed seven defect structures with PBEsol, and then, with r²SCAN+rVV10, the best at each charge that the defect held. A relaxation stops, often at its first step in the second functional, once it is predicted to gain under 4 meV more in the first or 8 meV in the second, and that gain is counted. One that runs out of steps may have up to 50 meV left. The size correction (after Kumagai and Oba) uses a static permittivity of 9.5 to 12.0 by axis, from our DFT code's perturbation theory with r²SCAN. That functional gives this crystal a direct gap of only 0.19 eV, so the permittivity is a rough one, from a coarse k-mesh that avoids the points of high symmetry.", "Only the nearest neighbours are listed, so longer bonds may be left out.", "The remaining notes are on the crystal's structure and ground state.", "The ground state's two gaps alone don't show whether spin–orbit coupling has inverted the bands.", "r²SCAN+rVV10 puts Cu's and Ag's filled d levels too high, so such a compound's gap is typically 0.6 to 1.1 eV too narrow, and can close."], "caution": "Some of these results are doubtful; see the notes after them.", "structure": {"cell": {"a": 5.52, "c": 12.643}, "sites": [["Ag", "4d", 0, 0.5, 0.25], ["Be", "2a", 0, 0, 0], ["Sn", "2b", 0, 0, 0.5], ["Se", "8i", 0.2254, 0.2254, 0.1116]], "relaxed_in": "r²SCAN+rVV10", "starting_structure": "a calculated one, made by putting other elements into a structure from the Materials Project or the Crystallography Open Database and relaxing it with the learned potential PET-OMat"}, "values": {"host_band_gap_eV": 0.72, "stable_charges": [0, -1], "transition_levels": [{"charges": "0/-1", "above_valence_band_eV": null, "below_conduction_band_eV": null}]}, "ground_state": {"method": "r²SCAN+rVV10", "program": "our DFT code", "energy_above_hull_meV_per_atom": 54, "magnetic_order": "none"}, "notes_on_the_results": {"notes": ["VASP then ran HSE06 on two of the defect's structures and on the perfect cell, with the atoms held. Those are the states that were stable in r²SCAN or might become so, and the hybrid hasn't tested any other charge. The valence-band top is the perfect cell's highest level, moved by r²SCAN's step from its k-point to the true top, and the gap of 0.7 eV is HSE06's by our DFT code. These values leave out spin–orbit coupling, which narrows the ground state's gap by 0.06 eV.", "A carrier is widely spread in the hybrid. In so small a cell its exchange with itself and the size correction then make its level too deep, so that isn't settled. In our tests such acceptors came out 0.15 to 0.35 eV deeper than measured.", "As the Fermi level rises through the gap, the defect's charge goes from 0 to −1. (0/−1) isn't settled, and came out 0.23 eV above the valence-band top and 0.49 eV below the conduction-band bottom. No positive state was found to be stable in the gap.", "Counting from the valence-band top, the study from r²SCAN+rVV10's energies, in the same gap, has (0/−1) not settled.", "At a charge of −1, it has 4 Se at 2.41 Å, where Sn had 4 Se at 2.57 Å. At a charge of 0, with one unpaired electron and 54% of the atoms' spin on eight Se, it has 4 Se at 2.41 Å, where Sn had 4 Se at 2.57 Å.", "At a charge of 0 a carrier has a wide orbital, which in so small a cell gains up to 0.11 eV too much by exchange with itself, so it may be bound that much less.", "Not every starting structure settled in the search for a distortion that traps a hole at a charge of −1, so a lower state at a charge of 0 may have been missed."], "on_the_method": {"known_error": "Only two deep acceptors' levels were checked, which were 0.06 and 0.13 eV deeper than measured."}}, "run_times": {"this_property": ["Our DFT code, r²SCAN single point, 2 runs (8 atoms): 7 s (75 k-points) and 14 s (200 k-points) on 4 vCPUs (AMD EPYC).", "Our DFT code, r²SCAN single point with band energies, 3 runs (8 atoms, 147 k-points): from 9 s (bands at 3 k-points) to 18 s (bands at 70 k-points) on 4 vCPUs (AMD EPYC), summing to 37 s.", "Our DFT code, HSE06 single point with band energies, 2 runs (8 atoms, 75 k-points): 51 s (bands at 1 k-point) and 80 s (bands at 3 k-points) on 16 vCPUs (AMD EPYC).", "Our DFT code, HSE06 single point (8 atoms, 75 k-points): 19 s on 16 vCPUs (AMD EPYC).", "Our DFT code, r²SCAN single point with band energies (8 atoms, 147 k-points, bands at 4 k-points): 10 s on 4 vCPUs (Intel Xeon 6975P-C).", "Our DFT code, r²SCAN DFPT permittivity and Born charges with their ground state (8 atoms, 75 k-points): 32 min on 4 vCPUs (Intel Xeon Platinum 8124M).", "Our DFT code, r²SCAN DFPT Γ-point phonons with their ground state (8 atoms, 75 k-points): 54 min on 4 vCPUs (Intel Xeon 6975P-C).", "pydefect, finite-size charge corrections, 7 runs: 2 s each on 4 vCPUs (AMD EPYC), summing to 14 s.", "Its runs, timed or not, include those on the perfect crystal, and the semilocal search for the defect's structures."]}}